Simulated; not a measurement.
{"formula": "Ag2W2O7", "space_group": "P-1", "property": "point defect", "of": {"defect": "Ag vacancy", "site": ["Ag", "2i", 0.2237, 0.835, 0.539]}, "method": {"name": "HSE06 supercell at one k-point, with the atoms held where r²SCAN left them after a search in PBEsol, and corrected for its size", "program": "VASP 6.6.1, with our DFT code for the band gap and the permittivities, and pydefect 0.10.1 for the correction", "known_error": "This sort of defect wasn't checked systematically, but donors' levels deeper than 0.1 eV were 0.3 eV from measured ones on average, and anion vacancies' 0.5 eV; it binds localised holes less deeply than our study in r²SCAN, by up to 2 eV in the widest gaps."}, "notes": ["In such a compound of W, HSE06's gap may be too wide as well as too narrow, and the levels' depths err with it.", "The remaining notes are on the crystal's structure and ground state.", "r²SCAN puts Cu's and Ag's filled d levels too high, so such a compound's gap is typically 0.8 to 1.5 eV too narrow, and can close."], "caution": "Some of these results are doubtful; see the notes after them.", "values": {"host_band_gap_eV": 2.86, "stable_charges": [0, -1], "further_charges_may_be_stable": true, "transition_levels": [{"charges": "0/-1", "above_valence_band_eV": null, "below_conduction_band_eV": null}]}, "structure": {"cell": {"a": 6.014, "b": 7.084, "c": 7.605, "alpha": 72.55, "beta": 85.53, "gamma": 76.52}, "sites": [["Ag", "2i", 0.2212, 0.2132, 0.2452], ["Ag", "2i", 0.2237, 0.835, 0.539], ["W", "2i", 0.2321, 0.2465, 0.7239], ["W", "2i", 0.2254, 0.7906, 0.046], ["O", "2i", 0.0733, 0.7865, 0.2954], ["O", "2i", 0.1075, 0.1426, 1.0018], ["O", "2i", 0.1654, 0.5052, 0.6983], ["O", "2i", 0.2771, 0.5361, 0.0686], ["O", "2i", 0.2987, 0.9016, 0.8046], ["O", "2i", 0.3424, 0.2271, 0.5051], ["O", "2i", 0.482, 0.816, 0.1536]], "relaxed_in": "r²SCAN", "starting_structure": "a measured one from the Crystallography Open Database"}, "ground_state": {"method": "r²SCAN", "program": "our DFT code", "energy_above_hull_meV_per_atom": 0, "magnetic_order": "none"}, "notes_on_the_results": {"notes": ["Charges from +1 to −1 were calculated, in a supercell of 88 atoms whose images lie 10.1 Å apart. There, at one mean-value k-point, away from Γ, VASP relaxed 13 defect structures with PBEsol, and then, with r²SCAN, the best at each charge that the defect held. A relaxation stops, often at its first step in the second functional, once it is predicted to gain under 4 meV more in the first or 8 meV in the second, and that gain is counted. One that runs out of steps may have up to 50 meV left. The size correction (after Kumagai and Oba) uses a static permittivity of 10 to 21 by axis. Of two sites it is on the one that is lowest at a charge of −1, by 0.05 eV in PBEsol. Its other charges were started only there, and on another site its levels may differ.", "VASP then ran HSE06 on two of the defect's structures and on the perfect cell, with the atoms held. Those are the states that were stable in r²SCAN or might become so, and the hybrid hasn't tested any other charge. The valence-band top is the perfect cell's highest level, moved by r²SCAN's step from its k-point to the true top, and the gap of 2.9 eV is HSE06's by our DFT code. These values leave out spin–orbit coupling, which narrows the ground state's gap by 0.03 eV.", "As the Fermi level rises through the gap, the defect's charge goes from 0 to −1. (0/−1) isn't settled: at a charge of 0, the study in r²SCAN, with self-interaction taken out, traps its hole, and the hybrid binds it less than that study does, and by under 0.6 eV if at all, on a structure from that study. It isn't known whether the defect can turn positive.", "Counting from the valence-band top, the study from r²SCAN's energies, in the same gap, has (0/−1) at 0.55 eV. That study's energy at a charge of 0 isn't plain r²SCAN's, whose self-interaction tends to spread a carrier. The trapped hole's energy is taken from its orbital, as calculated in the same structure without that carrier.", "At a charge of −1, its 4 nearest O (at first 2.27 to 2.56 Å away) move about 0.05 Å outwards.", "With self-interaction taken out, the study in r²SCAN traps a hole 0.55 eV from the valence-band top, at a charge of 0. Methods can differ by half an eV or more on such a carrier, even on one structure.", "These further numbers aren't settled. A state at a charge of 0 isn't counted, since a carrier is bound less than in r²SCAN with its self-interaction taken out. If it is counted, then by HSE06's own states, at 0 and −1, (0/−1) lies 0.28 eV above the valence-band top.", "No starting structure put a second hole into the first one's distortion, so a state with two may lie lower than any here, which would deepen its level or add one.", "The remaining notes are on the crystal's structure and ground state.", "The crystal's relaxation moved far from the starting structure."]}, "run_times": {"this_property": ["Our DFT code, r²SCAN single point (22 atoms, 36 k-points): 13 s on 4 vCPUs (Intel Xeon 6975P-C).", "Our DFT code, HSE06 single point with band energies (22 atoms, 36 k-points, bands at 1 k-point): 2.8 min on 16 vCPUs (AMD EPYC).", "Our DFT code, r²SCAN single point with band energies (22 atoms, 72 k-points, bands at 4 k-points): 19 s on 4 vCPUs (AMD EPYC 9R45).", "Our DFT code, r²SCAN DFPT Γ-point phonons, permittivity and Born charges with their ground state (22 atoms, 60 k-points, further k-points of its own for the field's response): 10 s on one H100 GPU.", "pydefect, finite-size charge corrections, 20 runs: 2 to 5 s each on 4 vCPUs, summing to 50 s.", "Its runs, timed or not, include those on the perfect crystal, and the semilocal search for the defect's structures."]}}